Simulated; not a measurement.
{"title": "Diffusion of Li through RuAl, by Al vacancies", "series": ["Guests in RuAl, on the Al site", "Li in intermetallic compounds, on a host atom's site"], "method": "Plane-wave PAW DFT in our DFT code, in a neutral periodic cell of the ideal crystal, of fixed size, at 0 K, with no zero-point energy or spin–orbit coupling. The learned potential PET-MAD-S 1.6 proposed starting structures, and gives none of the values. r²SCAN relaxed them with quicker settings: a 2×2×2 k-mesh, a smearing of 0.2 eV, coarser grids, larger cores for a host's late metals, and plane waves that fade out around 390 eV. r²SCAN's energies are single points at those structures, on a 5×5×5 mesh (interpolated from a coarser one) with that cutoff at 450 eV and a search for lower electronic and magnetic states, and are extrapolated from a smearing of 0.1 eV to none. PBEsol, RPBE and optB86b-vdW gave single points on the coarse mesh, with spin only where r²SCAN has moments and with those structures stretched to each one's own lattice, and take r²SCAN's correction for the mesh.", "search": "The potential found 12 forms and tried 73 paths between them. r²SCAN then made 18 relaxations, screened the saddles that could matter by single points, and made 5 climbing-image elastic bands, from bent starts. No saddle's vibrations were calculated. The search allows one vacancy, within 5.4 Å of the guest, and at most one host atom on a wrong site, so it leaves out clusters of vacancies. This is diffusion through the perfect lattice, while in a real film grain boundaries are often much faster.", "definitions": "The migration barrier is the highest saddle of the lowest path found on which the guest can travel without end, over the defect's lowest form. The pair has to travel as a whole, so the vacancy must also get round the guest, or leave it and come back. A binding energy is positive where the two attract. The activation energies are the highest saddle over the lone guest on its site, with and without the cost of making the vacancy, and hold at low temperature while few guests are paired. But where a vacancy costs less than the binding energy, most guests on these sites are paired in equilibrium, so the one with equilibrium vacancies counts from the pair, and equals the migration barrier. Clusters aren't allowed for. A guest that prefers another sort of site has to pay that difference too. A removed host atom goes to a reservoir at either of two limits. Each is where the host meets that pure element (hexagonal close-packed Ru; face-centred cubic Al) or, if that comes first, where the other element's vacancies cost nothing. Each method has its own limits, which are named as in r²SCAN. These are outer bounds, which ignore antisites, the host's other compounds and any that the guest would form. A relaxation volume is by how much the defect would swell a free crystal, and directions are on the conventional cell's three axes.", "known_errors": "Against measurements, the main method's activation energies with equilibrium vacancies, taken at a pure element's chemical potential or midway between the two and not at these records' narrower limits, were 51% off on average (2.25 eV, and at worst 101% too high, for Mo in MoSi₂) for 10 cases in TiC, ZrC, NbC, NiAl, MoSi₂, TiSi₂, CoSi₂ and TiN, and 9 were too high. That misses our mark for the values. The other functionals erred alike. The cell's size and the search's limits explain a part. The rest, which wasn't tested, is probably that real samples are off stoichiometry, and diffuse by clusters of defects or along boundaries. So diffusion in a real film may be many decades faster. The barrier wasn't checked apart from the other terms. In tests, a final mesh 1.6 times as dense moved 9 barriers by 0.01 eV on average (0.4% of their size, and 0.03 eV at most), and 21 vacancies' formation energies by 0.03 eV on average (1.4% of their size, and 0.13 eV at most). Cells of twice the size moved 14 barriers by 0.09 eV on average (3.0% of their size, and 0.39 eV at most), and 12 vacancies' formation energies by 0.07 eV on average (2.3% of their size, and 0.29 eV at most). VASP in our DFT code's place moved 7 barriers by 0.01 eV on average (0.3% of their size, and 0.02 eV at most), and 4 vacancies' formation energies by 0.01 eV on average (0.3% of their size, and 0.02 eV at most). The search can miss a lower path or form. Of 53 routes that a test searched again, twice as hard and with other potentials, 4 ended with a saddle or a resting form over 0.1 eV lower, and 2 with one that much higher, by up to 23% of the barrier. Binding energies are less sure in proportion. The denser mesh moved 7 of them by 0.03 eV on average (9% of their size, and 0.06 eV at most), and the larger cells moved 10 by 0.04 eV (10%, and 0.14 eV at most).", "doubts": ["Some of these results are doubtful; see the notes after them."], "host": {"name": "RuAl", "structure": "CsCl type", "space_group": "Pm-3m (221)", "r²SCAN lattice constants, Å": [2.983, 2.983, 2.983], "r²SCAN bulk modulus, GPa": 220, "supercell": "108 sites, at least 12.66 Å from their images", "formation energy, eV per atom": {"r²SCAN": -0.71, "PBEsol": -0.63, "RPBE": -0.63, "optB86b-vdW": -0.63}, "r²SCAN mean Bader charges, e": {"Ru": -2.12, "Al": 2.12}, "r²SCAN chemical potentials, in eV from the pure elements'": {"Ru-rich": {"Ru": 0.0, "Al": -1.42}, "Al-rich": {"Ru": -1.42, "Al": 0.0}}}, "values": {"migration barrier, eV": {"r²SCAN": 3.21, "PBEsol": 3.2, "RPBE": 3.0, "optB86b-vdW": 3.08}, "vacancy's formation energy, eV": {"against pure Al": {"r²SCAN": 3.77, "PBEsol": 3.79, "RPBE": 3.54, "optB86b-vdW": 3.7}, "Ru-rich": {"r²SCAN": 2.35, "PBEsol": 2.54, "RPBE": 2.27, "optB86b-vdW": 2.45}, "Al-rich": {"r²SCAN": 3.77, "PBEsol": 3.79, "RPBE": 3.54, "optB86b-vdW": 3.7}}, "activation energy with equilibrium vacancies, eV": {"Ru-rich": {"r²SCAN": 5.27, "PBEsol": 5.46, "RPBE": 5.01, "optB86b-vdW": 5.26}, "Al-rich": {"r²SCAN": 6.69, "PBEsol": 6.71, "RPBE": 6.27, "optB86b-vdW": 6.52}}, "the lone vacancy": "It rebuilds itself, which gains 0.94 eV in r²SCAN with the quicker settings. Empty or shared site: Ru. An atom of Ru stands on a site of Al.", "binding energy of the lowest pair, eV": {"r²SCAN": 0.29, "PBEsol": 0.28, "RPBE": 0.26, "optB86b-vdW": 0.26}, "activation energy at a fixed concentration of vacancies, eV": {"r²SCAN": 2.92, "PBEsol": 2.92, "RPBE": 2.74, "optB86b-vdW": 2.81}, "the path's highest hop that moves the guest": {"in which": "the guest moves 3.33 Å", "its top over the lowest pair, eV": {"r²SCAN": 2.82, "PBEsol": 2.85, "RPBE": 2.58, "optB86b-vdW": 2.7}}, "directions": "That barrier is for travel in all three dimensions.", "agreement": "r²SCAN, PBEsol, RPBE and optB86b-vdW put the migration barrier from 3.00 to 3.21 eV, a spread of 7% of r²SCAN's value."}, "rates": {"about": "Each is log₁₀ of a rate in s⁻¹, as ν exp(−E/kT) with that functional's energy. ν is 6.9 THz, the frequency in a sine-shaped well of the limiting hop's r²SCAN height, length and mass. That leaves out the entropy and the number of equivalent hops, which can add two or more decades, and an error of 0.1 eV is 0.75 decades at 400 °C.", "one pair's passages over the highest saddle": {"100 °C": {"r²SCAN": -30.5, "PBEsol": -30.4, "RPBE": -27.7, "optB86b-vdW": -28.7}, "400 °C": {"r²SCAN": -11.2, "PBEsol": -11.1, "RPBE": -9.6, "optB86b-vdW": -10.2}, "800 °C": {"r²SCAN": -2.2, "PBEsol": -2.2, "RPBE": -1.2, "optB86b-vdW": -1.6}}}, "the lowest form, in r²SCAN": {"form": "The guest is on a site of Al, 0.09 Å from its centre. Empty or shared site: Ru (2.5 Å from the guest). An atom of Ru (2.8 Å from the guest) stands on a site of Al.", "guest's nearest atoms' distances, Å": {"Ru": [2.55, 2.55, 2.58, 2.58, 2.58, 2.6, 2.66, 2.77], "Al": [2.93, 2.93, 3.02, 3.04, 3.04]}, "guest's Bader charge, e": 0.83, "guest's Bader volume, Å³": 2.9, "guest's moment, μB": 0.0, "relaxation volume, Å³": -2.4, "atoms around the guest (x y z from it, Å)": "Ru -1.53 -1.47 -1.42; Ru 1.41 -1.46 1.54; Ru 1.43 1.50 1.52; Ru -1.52 1.50 -1.44; Ru 1.44 1.58 -1.44; Ru -1.54 -1.42 1.54; Ru -1.55 1.51 1.55; Ru 0.06 -2.77 -0.06; Al -0.05 0.06 -2.93; Al 2.93 0.07 0.05; Al -0.07 3.02 0.07; Al -3.04 0.06 0.05; Al -0.06 0.06 3.04"}, "the highest saddle, in r²SCAN": {"on a hop in which": "an atom of Al moves 3.15 Å", "that atom's nearest atoms' distances, Å": {"Ru": [2.32, 2.32, 2.37], "Li": [2.33]}, "guest's nearest atoms' distances, Å": {"Al": [2.33, 2.43, 2.47, 2.58, 2.63, 2.69], "Ru": [2.55, 2.66, 2.77, 2.89, 2.96]}, "guest's Bader charge, e": 0.81, "guest's Bader volume, Å³": 2.8, "guest's moment, μB": 0.0, "relaxation volume, Å³": 1.5, "atoms around the guest (x y z from it, Å)": "Al -1.58 1.72 0.03; Al 1.38 -1.25 -1.56; Al 1.38 -1.25 1.63; Ru 1.14 1.76 1.45; Al -1.72 -1.25 -1.45; Al -1.72 -1.26 1.55; Ru -0.16 -2.65 0.04; Al 1.36 1.82 -1.44; Ru 2.76 0.30 0.06; Ru -0.26 0.37 -2.86; Ru -0.23 0.36 2.93; Ru -3.31 0.17 0.05; Ru -0.04 3.46 0.02"}, "path": {"about": "Energies here are r²SCAN's with the quicker settings, over form A, which is the lowest with the final ones. These hops can be repeated without end, and each round advances the guest by 2.11 Å along [1 -1 0] on average.", "forms": {"A": {"energy, eV": 0.0, "form": "The guest is on a site of Al, 0.09 Å from its centre. Empty or shared site: Ru (2.5 Å from the guest). An atom of Ru (2.8 Å from the guest) stands on a site of Al."}, "B": {"energy, eV": 1.14, "form": "The guest is on a site of Al, 0.17 Å from its centre. Empty site: Al (3.2 Å from the guest)."}, "C": {"energy, eV": 0.61, "form": "The guest is on a site of Ru, 0.15 Å from its centre. Empty or shared site: Al (2.4 Å from the guest). An atom of Ru (2.5 Å from the guest) stands on a site of Al."}, "D": {"energy, eV": 0.66, "form": "The guest is on a site of Ru, 0.29 Å from its centre. Empty or shared site: Al (2.3 Å from the guest). An atom of Ru (2.6 Å from the guest) stands on a site of Al."}}, "hops": [{"from": "A", "to": "B", "in which": "an atom of Ru moves 2.13 Å", "top, eV": 1.44}, {"from": "B", "to": "B", "in which": "the guest moves 3.33 Å", "top, eV": 2.88}, {"from": "B", "to": "A", "in which": "an atom of Ru moves 2.13 Å", "top, eV": 1.44}, {"from": "A", "to": "C", "in which": "the guest moves 2.35 Å", "top, eV": 0.77}, {"from": "C", "to": "D", "in which": "an atom of Al moves 3.15 Å", "top, eV": 3.26}, {"from": "D", "to": "C", "in which": "an atom of Al moves 3.15 Å", "top, eV": 3.26}, {"from": "C", "to": "A", "in which": "the guest moves 2.35 Å", "top, eV": 0.77}]}, "notes_on_the_results": {"doubts": ["The final run for the highest saddle fell 0.11 eV into another electronic or magnetic state, and the atoms weren't relaxed again.", "A host atom's hop limits the path, and atoms can take wrong sites well under its top. Cycles with two host atoms on wrong sites weren't tried, so the barrier is an upper bound.", "The final run for the lone vacancy fell 0.07 eV into another electronic or magnetic state, and the atoms weren't relaxed again."]}, "run_times": ["r²SCAN relaxation of the perfect supercell, in our DFT code (108 atoms): 33 s on 16 vCPUs (AMD EPYC).", "r²SCAN single points at the full cutoff, on the fine mesh with a search for lower electronic states, and on the coarse mesh, in our DFT code, 7 runs (107 to 108 atoms): 963 to 3,733 s each on 16 vCPUs (AMD EPYC, Intel Xeon).", "single points in PBEsol, RPBE, optB86b-vdW, in our DFT code, 4 runs (107 to 108 atoms): 70 to 3,871 s each on 8 vCPUs (AMD EPYC).", "relaxations of a reference crystal or molecule in each functional, in our DFT code, 8 runs (2 to 4 atoms): 5 to 16 s each on 8 vCPUs (AMD EPYC, Intel Xeon).", "a search for forms and paths with the learned potential PET-MAD-S 1.6, which only proposes structures (107 atoms): 985 s on 8 vCPUs (AMD EPYC).", "a stretch of the search for the lowest path, which is many r²SCAN relaxations and elastic bands, in our DFT code (107 atoms): 1,667 s on 16 vCPUs (AMD EPYC).", "a search for single sites' forms with the learned potential PET-MAD-S 1.6, which only proposes structures, 2 runs (107 to 108 atoms): 73 to 123 s each on 4 vCPUs (AMD EPYC, Intel Xeon).", "r²SCAN relaxations of one site, in our DFT code, 2 runs (107 to 108 atoms): 65 to 86 s each on 8 vCPUs (AMD EPYC, Intel Xeon)."]}